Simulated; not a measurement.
{"formula": "SrMoO4", "space_group": "I4_1/a", "property": "the optical frequencies, with the atoms that move in each", "method": {"name": "lattice dynamics at Γ, starting from the crystal as relaxed in PBE+D3", "program": "our DFT code", "run_in": "PBE+D3", "as_run": ["Our DFT code calculated the vibrations at Γ by perturbation theory in PBE+D3, for the relaxed crystal."], "in_general": "The harmonic frequencies at the zone centre of the primitive cell are calculated in the ground state's own method and magnetic order, for a metal or an insulator. They leave out the longitudinal shift, anharmonicity and the rest of the zone, so they can't show that a crystal is stable. Against 15 or more crystals' measurements, r²SCAN's and HSE06's highest frequency was typically 2 or 3% off, more if soft. Our DFT code gives the force constants, or VASP the forces on displaced atoms, from which our own scripts take them. The scripts impose the crystal's symmetry and the acoustic sum rule, and find the modes."}, "notes": ["Our DFT code calculated the vibrations at Γ by perturbation theory in PBE+D3, for the relaxed crystal."], "values": {"lowest_optical_vibration_at_Γ_in_cm⁻¹": 96, "highest_vibration_at_Γ_without_the_longitudinal_shift_in_cm⁻¹": 879}, "structure": {"origin_choice": 2, "cell": {"a": 5.416, "c": 12.041}, "sites": [["Sr", "4a", 0, 0.25, 0.125], ["Mo", "4b", 0, 0.25, 0.625], ["O", "16f", 0.137, 0.0119, 0.7064]], "relaxed_in": "PBE+D3", "starting_structure": "a measured one from the Crystallography Open Database"}, "notes_on_the_results": {"notes": ["Optical vibrations at Γ in cm⁻¹, each with the element that has the largest share of its kinetic energy: 96 (63% Mo), 111 (×2, 62% Sr), 126 (×2, 73% O), 136 (×2, 39% Mo), 146 (63% Sr), 158 (84% Sr), 159 (×2, 40% Sr), 182 (100% O), 228 (×2, 87% O), 233 (100% O), 258 (86% O), 308 (×2, 84% O), 315 (100% O), 320 (99% O), 359 (94% O), 371 (×2, 92% O), 389 (100% O), 391 (97% O), 779 (82% O), 786 (×2, 79% O), 793 (×2, 78% O), 831 (78% O), 878 (100% O), 879 (100% O). In a polar crystal these are the transverse frequencies.", "Each element's frequency in cm⁻¹, if one of its atoms moved in every primitive cell, all in step, with the other atoms held, as a root mean square over sites and directions: Sr 130, Mo 392 and O 494. The root mean square of all the frequencies at Γ, with the three acoustic ones as zero, is 437 cm⁻¹."]}, "run_times": {"this_calculation": ["Our DFT code, PBE+D3 DFPT Γ-point phonons with their ground state (12 atoms, 75 k-points): 22 s on 16 vCPUs (Intel Xeon)."]}}